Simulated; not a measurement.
{"formula": "ScZrGa", "space_group": "I4mm", "property": "orbital make-up of the electronic states", "method": {"name": "r²SCAN, with Löwdin's projections of the states", "program": "our DFT code", "known_error": "In our tests on 61 crystals, our DFT code and VASP agreed within 0.05 eV on a centre and 1 point on a share nine times in ten, but another choice of orbitals often changes a share by 10 to 60% of itself, and typically moves a centre by 0.1 eV, or by 0.3 for an early metal's d and 0.7 for a metal's p."}, "notes": ["Our DFT code projects the states on free atoms' orbitals, made orthogonal by Löwdin's method, and our own script averages over energy, so counts and shares are approximate.", "A shell's centre is the mean energy of the middle 80% of its filled states, over all its element's atoms, and its marks are the means around their 10% and 90% points. Its count includes its share of the bonds, so a formally empty shell has one too.", "Energies are from the Fermi level, and states are counted down to −17 eV. A shell may have gaps between its marks, so its centre is a mean and needn't be a level. Weight in a distant band can pull a mark far out, and the centre too.", "Densities of states are of both spins, and are converged to about 5%, except beside narrow peaks and in dips. Those at the Fermi level are averaged over about 0.1 eV, so beside a steep edge they take in its tail.", "The rest of the states lies in shells that aren't named, such as most elements' outer s, or in no orbital, as between the atoms. Most metals' empty p shells aren't projected on, so their neighbours' counts and shares take in part of that weight.", "The d shell of Sc is wide enough to take in part of the neighbours' states, so its weight in the filled states and at the Fermi level can be too high."], "structure": {"cell": {"a": 3.23, "c": 11.816}, "sites": [["Sc", "2a", 0, 0, 0], ["Zr", "2a", 0, 0, 0.3127], ["Ga", "2a", 0, 0, 0.6558]], "relaxed_in": "r²SCAN", "starting_structure": "a calculated one from the Alexandria database"}, "values": {"filled_shells": {"Sc 3d": {"electrons_per_atom": 1.8, "centre_eV": -1.29, "lower_mark_eV": -3.9, "upper_mark_eV": -0.3}, "Zr 4d": {"electrons_per_atom": 3.1, "centre_eV": -1.42, "lower_mark_eV": -4.0, "upper_mark_eV": -0.4}, "Ga 4s": {"electrons_per_atom": 1.2, "centre_eV": -6.57, "lower_mark_eV": -8.4, "upper_mark_eV": -3.1}, "Ga 4p": {"electrons_per_atom": 2.4, "centre_eV": -2.5, "lower_mark_eV": -5.7, "upper_mark_eV": -0.7}}, "states_at_the_fermi_level_per_eV_per_atom": 0.64, "mean_states_per_eV_per_atom_in_ranges_from_the_fermi_level": {"−1.5 to 0 eV": 0.87, "−0.3 to 0 eV": 0.51, "0 to 0.3 eV": 0.84, "0 to 1.5 eV": 0.89}, "shares_at_the_fermi_level_percent": {"Zr 4d": 40, "Sc 3d": 37, "Ga 4p": 17, "Ga 4s": 1, "the rest": 6}, "states_at_the_fermi_level_per_eV_per_atom_of_its_element": {"Sc 3d": 0.71, "Zr 4d": 0.76, "Ga 4s": 0.015, "Ga 4p": 0.32}}, "ground_state": {"method": "r²SCAN", "program": "our DFT code", "energy_above_hull_meV_per_atom": 120, "magnetic_order": "none"}, "notes_on_the_results": {"notes": ["Within 1.5 eV of the Fermi level the density of states, per eV and atom and averaged over about 0.1 eV, is highest (1.76) at +1.30 eV. Within 1.5 eV of the Fermi level it is lowest (0.32) at +0.85 eV."]}, "run_times": {"this_property": ["Our DFT code, r²SCAN single point with density of states (3 atoms, 11×11×11 k-mesh, 21×21×21 k-mesh for the density of states): 43 s on 4 vCPUs (Intel Xeon)."]}}